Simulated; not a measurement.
{"formula": "PdSeO3", "space_group": "C2/m", "property": "dielectric response", "method": {"name": "r²SCAN perturbation theory for the field, and r²SCAN+rVV10 finite displacements for the vibrations, at 0 K", "program": "dft"}, "notes": ["In our tests on crystals that have gaps under 1.5 eV and no Pb or Bi, the electronic permittivity was up to 40% off.", "The indices and the reflectance, at normal incidence, hold well below the gap and above the vibrations, and the polarisability is by Clausius and Mossotti's relation. A single permittivity is a mean over directions, and the single index and the reflectance follow from the mean electronic permittivity. The principal indices are listed lowest first, and the birefringence is their spread.", "Tensors have x along a and y in the plane of a and b, and a Born tensor is that of the atom at its site's listed position, with a row for each direction of the field. An element's sites are numbered in the structure's order.", "The listed frequencies are harmonic, at Γ and transverse, with each degenerate set given once. Stability away from Γ wasn't calculated."], "caution": "Some of these results are doubtful; see the notes after them.", "values": {"static_permittivity": 6.76, "electronic_permittivity": 5.03, "ionic_permittivity": 1.72, "refractive_index": 2.24, "principal_refractive_indices": [2.005, 2.211, 2.488], "birefringence": 0.483, "reflectance_below_the_gap": 0.147, "electronic_polarisability_Å3_per_formula_unit": 9.94, "static_permittivity_tensor": [[7.54, 0, 0.2], [0, 7.64, 0], [0.2, 0, 5.09]], "electronic_permittivity_tensor": [[4.79, 0, -0.28], [0, 6.19, 0], [-0.28, 0, 4.12]], "born_charges_e": [{"site": "Pd", "mean": 1.45, "tensor": [[1.31, 1.13, -0.83], [0.81, 1.62, 0.04], [-0.5, 0.19, 1.42]]}, {"site": "Se", "mean": 2.87, "tensor": [[3.12, 0, 1.02], [0, 3.47, 0], [0.38, 0, 2.03]]}, {"site": "O1", "mean": -1.36, "tensor": [[-1.59, 0, -1.41], [0, -1.6, 0], [-0.27, 0, -0.88]]}, {"site": "O2", "mean": -1.48, "tensor": [[-1.42, -0.66, 0.61], [-0.98, -1.74, 0.89], [0.19, 0.11, -1.28]]}], "infrared_active_frequencies_cm-1": [102, 153, 155, 191, 220, 272, 277, 298, 321, 472, 508, 601, 637, 732, 803], "permittivity_that_each_adds": [0.03, 0.01, 0.17, 0.01, 0.2, 0.0, 0.1, 0.15, 0.03, 0.0, 0.18, 0.31, 0.15, 0.28, 0.1], "other_optical_frequencies_cm-1": [93, 125, 193, 199, 273, 299, 405, 501, 606, 611, 773, 810], "highest_polar_longitudinal_frequency_cm-1": 830}, "structure": {"cell": {"a": 6.582, "b": 7.082, "c": 7.017, "beta": 117.35}, "sites": [["Pd", "4e", 0.25, 0.25, 0], ["Se", "4i", 0.1691, 0, 0.3556], ["O", "4i", 0.1136, 0, 0.8655], ["O", "8j", 0.2244, 0.3083, 0.7096]], "relaxed_in": "r²SCAN+rVV10", "starting_structure": "a calculated one from the Materials Project"}, "ground_state": {"method": "r²SCAN+rVV10", "program": "dft", "energy_above_hull_meV_per_atom": 7, "magnetic_order": "none"}, "notes_on_the_results": {"notes": ["Light that passes straight through the layers has indices of 2.184 and 2.488, which differ by 0.304. The least direct gap is only 0.73 eV in r²SCAN, whose gaps are usually too narrow, so the electronic permittivity and the figures that follow from it may be too large. In our tests r²SCAN's ε∞ was 7% above measurement in GaAs, but 29% in Cu₂O, whose band edge has d states.", "For a field straight across the layers the static permittivity is 5.09. Of the 1.72 that the ions add to the mean permittivity, 0.31 comes from the vibration at 601 cm⁻¹ (kinetic energy 89% O), 0.28 from that at 732 cm⁻¹ (84% O and 16% Se) and 0.20 from that at 220 cm⁻¹ (78% O and 22% Pd). The lowest vibration that adds 0.1 or more is at 155 cm⁻¹ (65% Pd and 30% Se), and adds 0.17. The polar vibrations' mean frequency, weighted by what each adds and taken over inverse squares, is 311 cm⁻¹. That leaves out those under 155 cm⁻¹, which together add only 0.04.", "The lowest optical vibration's kinetic energy is 77% O and 23% Se, and the highest one's 91% O.", "The structure's symmetry forbids piezoelectricity.", "The remaining notes are on the crystal's structure and ground state.", "In our tests on compounds of Rh, Ir, Pd, Pt or Au with oxygen or a halogen, so narrow a gap in r²SCAN+rVV10 was typically 45 to 65% narrower than HSE06's, which may itself be too wide."], "on_the_method": {"known_error": "In our tests against measurements, in r²SCAN, electronic permittivities over 5, in transition metals' compounds, were typically 16% too high (12 crystals), and static ones under 20 in those compounds were 13% off (10, mostly measured at room temperature)."}}, "run_times": {"this_property": ["r²SCAN+rVV10 finite-difference Γ-point phonons with their ground state (10 atoms, 288 k-points): 2.8 min on 16 vCPUs (AMD EPYC).", "r²SCAN DFPT permittivity and Born charges with their ground state (10 atoms, 288 k-points, further k-points of its own for the field's response): 62 s on 16 vCPUs (AMD EPYC).", "Together these used 61 vCPU-minutes."]}}